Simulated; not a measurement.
{"formula": "GaAl3O6", "space_group": "P-1", "property": "point defect", "of": {"defect": "Mg on Ga's site"}, "method": {"name": "DD-RSH-CAM supercell at one k-point, with the atoms relaxed from where r²SCAN left them after a search in PBEsol (or, for a state with two separate holes, where PBEsol+U then moved them), and corrected for its size, with r²SCAN's changes of energy in a larger supercell of 240 atoms", "program": "VASP 6.6.1, with our DFT code for the band gap and the permittivities, and pydefect 0.10.1 for the correction", "known_error": "Four deep acceptors' levels were 0.4 to 1.2 eV deeper than measured; those tests had no larger supercell and no relaxation in the hybrid. No level for a second hole on a separate O was checked against measurement."}, "notes": ["Charges from +1 to −1 were calculated, in a supercell of 120 atoms whose images lie 10.2 Å apart. There, at one mean-value k-point, away from Γ, VASP relaxed 19 defect structures with PBEsol, and then, with r²SCAN, the best at each charge that the defect held. A relaxation stops, often at its first step in the second functional, once it is predicted to gain under 4 meV more in the first or 8 meV in the second, and that gain is counted. One that runs out of steps may have up to 50 meV left. The size correction (after Kumagai and Oba) uses a static permittivity of 8.2 to 9.6 by axis.", "The remaining notes are on the crystal's structure and ground state.", "The gap in r²SCAN is typically 20 to 30% too narrow, by our tests."], "structure": {"cell": {"a": 5.67, "b": 5.864, "c": 6.13, "alpha": 76.17, "beta": 76.28, "gamma": 89.99}, "sites": [["Ga", "2i", 0.2041, 0.2051, 0.181], ["Al", "2i", 0.2035, 0.7043, 0.1822], ["Al", "2i", 0.3173, 0.0799, 0.6822], ["Al", "2i", 0.3179, 0.579, 0.6813], ["O", "2i", 0.1093, 0.3299, 0.6803], ["O", "2i", 0.1165, 0.8329, 0.6678], ["O", "2i", 0.2577, 0.5078, 0.003], ["O", "2i", 0.2586, 0.9907, 0.0034], ["O", "2i", 0.433, 0.6613, 0.3453], ["O", "2i", 0.4389, 0.1643, 0.3518]], "relaxed_in": "r²SCAN", "starting_structure": "an ordered model of a disordered alloy, made by putting other elements into a structure from the Materials Project or the Crystallography Open Database and relaxing it with the learned potential PET-OMat"}, "values": {"host_band_gap_eV": 7.81, "stable_charges": [1, 0, -1], "further_charges_may_be_stable": true, "transition_levels": [{"charges": "+1/0", "above_valence_band_eV": 1.85, "below_conduction_band_eV": 5.96}, {"charges": "0/-1", "above_valence_band_eV": 2.56, "below_conduction_band_eV": 5.25}], "capture_of_a_carrier": {"charge_before": 0, "captures": "electron", "zero_phonon_line_eV": 5.25, "relaxation_energy_eV": 1.65, "mean_phonon_energy_meV": 72, "huang_rhys_factor": 22.8, "classical_barrier_to_nonradiative_capture_eV": 1.96, "emission_peak_if_radiative_eV": 3.6, "emission_width_at_300_K_eV": 0.87}}, "ground_state": {"method": "r²SCAN", "program": "our DFT code", "energy_above_hull_meV_per_atom": 12, "magnetic_order": "none"}, "notes_on_the_results": {"notes": ["VASP then relaxed the perfect cell and four of the defect's structures in DD-RSH-CAM, on the same lattice. The perfect cell's atoms moved by up to 0.04 Å, which gained 0.17 eV, and the defect's structures were given the same moves beforehand. The valence-band top is the perfect cell's highest level, moved by r²SCAN's step from its k-point to the true top. The gap of 7.81 eV is DD-RSH-CAM's by our DFT code on r²SCAN's structure, plus the 0.06 eV by which relaxing widened it at the cell's k-point. DD-RSH-CAM's share of exact exchange falls from 100% at short range to 32% at long range, which is the inverse of the crystal's electronic permittivity, and is half way between at 0.3 Å.", "With r²SCAN, VASP also relaxed the states that are stable or nearly so in a larger supercell, of 240 atoms whose images lie 14.1 Å apart, and corrected them likewise. That changed their energies by +0.02 eV at 0 and −0.01 eV at −1. DD-RSH-CAM wasn't run in that cell, and its energies at those charges are given the same changes.", "At a charge of +1, DD-RSH-CAM was also run on a state with two holes on separate O atoms and parallel spins, which PBEsol and r²SCAN seldom keep. For its structure, VASP relaxed the state at a charge of 0 in PBEsol with a Hubbard U of 7 eV on O's 2p shell. It then started a second hole on each of two likely O atoms nearby, in turn, and kept the lowest result. The atoms' moves as that hole settled were added to the structure that the hybrid has at 0, and the hybrid relaxed them from there. No energy here includes the U. That state takes the same change from the larger supercell as the state at a charge of 0. With its holes 3.0 Å apart, and 1.8 and 1.9 Å from the defect, it lies 0.98 eV below the search's own state at a charge of +1, and so is the one that counts. The search's state has no spin, and holds both holes in an O–O bond of 1.48 Å, a peroxide. The search may have missed a peroxide on another pair of O atoms that is lower than either state. That would put the second hole's level further above the valence-band top, and could leave the charge between the two levels unstable. The separate holes were calculated on no other pair of O atoms, nor with opposed spins, so a state with two holes may lie lower than any here. Nor was a third hole started on a further O, which might add a level.", "As the Fermi level rises through the gap, the defect's charge goes from +1 to 0, then −1. (+1/0) lies 1.85 eV above the valence-band top and 5.96 eV below the conduction-band bottom. (0/−1) lies 2.56 eV above the valence-band top and 5.25 eV below the conduction-band bottom.", "Counting from the valence-band top, the study from r²SCAN's energies, in HSE06's gap of 5.8 eV, has (0/−1) at 1.69 eV. That puts (0/−1) 4.08 eV below HSE06's conduction-band bottom. That study's energy at a charge of 0 isn't plain r²SCAN's, whose self-interaction tends to spread a carrier. The trapped hole's energy is taken from its orbital, as calculated in the same structure without that carrier. That study's figures are by VASP.", "At a charge of −1, it has 4 O at 1.89 to 1.94 Å, where Ga had 4 O at 1.81 to 1.86 Å. At a charge of 0, with one unpaired electron and 87% of the atoms' spin on one O, it has 4 O at 1.86 to 2.01 Å, where Ga had 4 O at 1.81 to 1.86 Å. At a charge of +1, with two unpaired electrons and 84% of the atoms' spin on two O, it has 4 O at 1.85 to 1.97 Å, where Ga had 4 O at 1.81 to 1.86 Å.", "The defect's own relaxation in DD-RSH-CAM gained 0.00 eV at +1, 0.82 eV at 0 and 0.01 eV at −1. With self-interaction taken out, the study in r²SCAN traps a hole 1.69 eV from the valence-band top, at a charge of 0. Methods can differ by half an eV or more on such a carrier, even on one structure.", "At a charge of 0 the defect can capture an electron from the conduction-band bottom, which frees 5.25 eV. The atoms then move, by 1.8 amu^½ Å in mass-weighted distance, and give 1.65 eV to phonons, so the emission peaks at 3.60 eV. Of that relaxation, 0.40 eV is the correction for the cell's size, mostly for the ions' polarisation beyond it. The motion and its forces are only those within the cell. By the forces that set off that motion, the phonons' mean energy is 72 meV, and so the Huang–Rhys factor is 23. That makes the band 0.81 eV wide at half its height in the cold, and 0.87 eV at 300 K. The two states' parabolas cross 2.0 eV up, which is the classical barrier to capture without light. Any error in DD-RSH-CAM's gap passes into these energies. Stiff modes rule the phonons' mean energy, so the Huang–Rhys factor is a lower bound. This hybrid's light wasn't checked against measurement.", "Except in the state with two separate holes, each charge's spin was chosen in PBEsol, at a k-point that splits degenerate levels, so a higher one may be the true one. Only the nearest neighbours are listed, so longer bonds may be left out.", "In the study in r²SCAN, the defect traps its first hole 1.01 eV more deeply than the perfect crystal does, and in the hybrid it binds its second 0.71 eV less deeply than its first. So the last hole at a charge of +1 may be bound hardly more deeply, if at all, than one that traps itself in the perfect crystal: it may belong or pass to the host, and that charge may not be stable. In our tests on nine oxides of Zn, Cd or main-group metals, DD-RSH-CAM's gap was always wider than the measured one, by 0.7 eV on average. So this gap may be too wide, and levels may lie nearer one edge or both than is given."]}, "run_times": {"this_property": ["Our DFT code, r²SCAN DFPT permittivity and Born charges with their ground state (20 atoms, 48 k-points, further k-points of its own for the field's response): 11 s on 16 vCPUs (AMD EPYC).", "Our DFT code, RPA@r²SCAN dielectric matrix at one q-point with its ground state (20 atoms, 4 k-points, 801 empty bands, 150 eV screening cutoff): 9 s on 16 vCPUs (AMD EPYC).", "Our DFT code, DD-RSH-CAM single point (20 atoms, 36 k-points): 37 s on 16 vCPUs (AMD EPYC).", "Our DFT code, DD-RSH-CAM's screened stand-in single point with band energies (20 atoms, 36 k-points, bands at 6 k-points): 1.8 min on 16 vCPUs (Intel Xeon).", "Our DFT code, r²SCAN single point (20 atoms, 48 k-points): 9 s on 4 vCPUs (Intel Xeon 6975P-C).", "Our DFT code, HSE06 single point with band energies (20 atoms, 36 k-points, bands at 6 k-points): 82 s on 16 vCPUs (AMD EPYC).", "Our DFT code, r²SCAN single point with band energies (20 atoms, 100 k-points, bands at 4 k-points): 10 s on 4 vCPUs (AMD EPYC 9R45).", "Our DFT code, r²SCAN DFPT Γ-point phonons, permittivity and Born charges with their ground state (20 atoms, 48 k-points, further k-points of its own for the field's response): 4 s on one H100 GPU.", "pydefect, finite-size charge corrections, 32 runs: 2 to 4 s each on 4 vCPUs, summing to 76 s.", "Its runs, timed or not, include those on the perfect crystal, and the semilocal search for the defect's structures."]}}